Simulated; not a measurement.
{"formula": "Co2Ni13", "space_group": "P-1", "property": "electric field gradients and quadrupole couplings", "method": {"name": "r²SCAN", "program": "our DFT code", "known_error": "In our tests on 74 crystals, none a known magnet or with a U, 83 quadrupole couplings lay typically 10% from the measured ones, but small ones can be far off, and in four salts with nearly degenerate d orbitals Fe's Mössbauer splittings were mostly 1.6 to 3 times too large."}, "notes": ["The gradients are for atoms at rest. Vzz is the tensor's principal value of largest size. A coupling is the size of eQVzz/h, for the isotope's tabulated quadrupole moment Q (Stone, IAEA, INDC(NDS)-0833, 2021). A site's number counts its element's sites in the structure's order.", "The gradients are those of the magnetic state, whose order, uneven filling of the orbitals or slight distortion can give a site a gradient or an asymmetry that the structure's symmetry forbids. Where it makes a site's atoms differ, the largest is given. An NQR line leaves out the hyperfine field of that order, which would split it.", "The remaining notes are on the crystal's structure and ground state.", "r²SCAN puts the magnetic metals Cr, Fe and Co too low in energy beside many of their compounds, so one that has been made can seem unstable, most of all where that element is among its competing phases.", "r²SCAN can give a metal moments that are too large, or that the real one lacks, and can choose the wrong order."], "caution": "Some of these results are doubtful; see the notes after them.", "values": {"sites": {"Co": {"Vzz_1e21_V_per_m2": -1.45, "asymmetry": 0.62, "Vzz_axis": "at 88° to its shortest bond (to Co)", "isotope": "59Co", "quadrupole_coupling_size_MHz": 14.7, "highest_NQR_line_MHz": 3.02}, "Ni1": {"Vzz_1e21_V_per_m2": -1.34, "asymmetry": 0.1, "isotope": "61Ni", "quadrupole_coupling_size_MHz": 5.25, "highest_NQR_line_MHz": 2.63}, "Ni2": {"Vzz_1e21_V_per_m2": -0.65, "asymmetry": 0.89, "isotope": "61Ni", "quadrupole_coupling_size_MHz": 2.54, "highest_NQR_line_MHz": 1.43}, "Ni3": {"Vzz_1e21_V_per_m2": 0.86, "asymmetry": 0.47, "isotope": "61Ni", "quadrupole_coupling_size_MHz": 3.38, "highest_NQR_line_MHz": 1.75}, "Ni4": {"Vzz_1e21_V_per_m2": -0.77, "asymmetry": 0.48, "isotope": "61Ni", "quadrupole_coupling_size_MHz": 3.03, "highest_NQR_line_MHz": 1.57}, "Ni5": {"Vzz_1e21_V_per_m2": -0.42, "asymmetry": 0.95, "isotope": "61Ni", "quadrupole_coupling_size_MHz": 1.65, "highest_NQR_line_MHz": 0.943}, "Ni6": {"Vzz_1e21_V_per_m2": 0.77, "asymmetry": 0.21, "isotope": "61Ni", "quadrupole_coupling_size_MHz": 3.0, "highest_NQR_line_MHz": 1.51}, "Ni7": {"Vzz_1e21_V_per_m2": -1.0, "asymmetry": 0.63, "isotope": "61Ni", "quadrupole_coupling_size_MHz": 3.93, "highest_NQR_line_MHz": 2.09}}}, "structure": {"cell": {"a": 4.259, "b": 6.026, "c": 6.505, "alpha": 107.63, "beta": 96.39, "gamma": 90.19}, "sites": [["Co", "2i", 0.0659, 0.1322, 0.4033], ["Ni", "1a", 0, 0, 0], ["Ni", "2i", 0.1319, 0.2675, 0.8012], ["Ni", "2i", 0.2007, 0.3989, 0.2011], ["Ni", "2i", 0.2653, 0.5342, 0.6003], ["Ni", "2i", 0.3343, 0.6672, 0.9991], ["Ni", "2i", 0.401, 0.7999, 0.3999], ["Ni", "2i", 0.4663, 0.9344, 0.7998]], "relaxed_in": "r²SCAN", "starting_structure": "a calculated one from the Alexandria database"}, "ground_state": {"method": "r²SCAN", "program": "our DFT code", "energy_above_hull_meV_per_atom": 8, "magnetic_order": "ferromagnetic"}, "notes_on_the_results": {"notes": ["By Löwdin's projections, Co's d orbitals hold 7.72 electrons, and dxy + dx²−y² − (dxz + dyz)/2 − dz² is −0.05, with z along the axis of Vzz. These counts move charge from anions to cations, so they compare only between sites with like neighbours, and to about 0.03 electron. A positive imbalance makes Vzz more positive, but uneven p orbitals, which aren't counted, often outweigh it.", "The gradient at Ni1, Ni2, Ni3, Ni4, Ni5, Ni6 and Ni7 is less sure than the known error says. In our repeats of gradients over 0.3 × 10²¹ V/m² that passed our other checks, our DFT code's and VASP's sizes differed by over a quarter at 17 of 48 sites of Ni and 12 of 44 of Ir, against 4% of all others.", "At Ni1, Ni2, Ni3, Ni4, Ni5, Ni6 and Ni7, a coarser mesh of k-points may change the gradient by up to a quarter, or by 0.04 × 10²¹ V/m² where it is small.", "Where the asymmetry is near 1, Vzz's sign and axis say little."]}, "run_times": {"this_property": ["Our DFT code, r²SCAN single point with electric field gradients, 2 runs (15 atoms, spin-polarised): 3.5 min (576 k-points) and 7.4 min (1,280 k-points) on 16 vCPUs (AMD EPYC).", "Our DFT code, r²SCAN single point (15 atoms, 576 k-points, spin-polarised): 3.7 min on 16 vCPUs (AMD EPYC).", "Together these used 3.9 vCPU-hours."]}}